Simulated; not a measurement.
{"formula": "Na2TeO4", "space_group": "Pbcn", "property": "Seebeck coefficient against doping and temperature", "of": {"carriers": "holes"}, "method": {"name": "Boltzmann equation at a constant relaxation time, on r²SCAN's bands with spin–orbit coupling", "program": "The DFT code and BoltzTraP2 26.3.1", "known_error": "In our only tests with gaps over 1 eV in r²SCAN, on three oxides and TiCoSb, whose gaps reach 2.2 eV, it fell short of all 14 measured coefficients, typically by a third. Our checks add no k-points between the lines that a note describes, so a value can occasionally be off by several times what they show, above all where many bands cross near an edge, as in a supercell."}, "notes": ["Each mass is that of one parabolic band with as many holes and the same conductivity or Seebeck coefficient.", "The values without an axis are for grains of all orientations side by side.", "While one sign of carrier conducts, the coefficient depends on how the relaxation time changes with energy, and not on its length. The second set of values has scattering in proportion to the density of states, which in doped crystals missed measurements by more, nearly always falling short, and sometimes had the wrong sign.", "Doping only moves the Fermi level in the static crystal's bands, which is crude at 10²¹ per cm³. Phonon drag and polarons are left out, and whether the crystal can be so doped or so heated isn't calculated.", "The remaining notes are on the crystal's structure and ground state.", "The gap in r²SCAN is typically 20 to 30% too narrow, by our tests."], "caution": "Some of these results are doubtful; see the notes after them.", "structure": {"cell": {"a": 5.736, "b": 12.151, "c": 5.214}, "sites": [["Na", "4c", 0, 0.1415, 0.25], ["Na", "4c", 0, 0.7247, 0.25], ["Te", "4c", 0, 0.4282, 0.25], ["O", "8d", 0.1791, 0.4494, 0.5716], ["O", "8d", 0.2024, 0.3256, 0.1119]], "relaxed_in": "r²SCAN", "starting_structure": "a measured one from the Crystallography Open Database"}, "values": {"net_doping_per_cm3": [1e+18, 1e+19, 1e+20, 1e+21], "seebeck_coefficient_microvolt_per_K": {"300 K": [713, 515, 320, 148], "600 K": [800, 602, 404, 208], "900 K": [830, 632, 433, 234]}, "seebeck_coefficient_with_scattering_by_density_of_states_microvolt_per_K": {"300 K": [629, 431, 235, 56], "600 K": [734, 535, 337, 141], "900 K": [781, 583, 384, 186]}, "seebeck_coefficient_by_axis_microvolt_per_K": {"a": {"300 K": [709, 511, 317, 144], "600 K": [796, 598, 400, 204], "900 K": [826, 627, 429, 229]}, "b": {"300 K": [726, 528, 334, 158], "600 K": [null, null, null, null], "900 K": [null, null, null, null]}, "c": {"300 K": [666, 468, 272, 96], "600 K": [775, 577, 379, 188], "900 K": [843, 645, 447, 254]}}, "conductivity_over_relaxation_time_1e18_per_ohm_m_s": {"300 K": [0.0045, 0.044, 0.43, 3.4], "600 K": [0.002, 0.02, 0.19, 1.7], "900 K": [0.0012, 0.012, 0.12, 1.1]}, "conductivity_over_relaxation_time_by_axis_1e18_per_ohm_m_s": {"a": {"300 K": [0.0061, 0.061, 0.59, 4.5], "600 K": [0.0026, 0.026, 0.26, 2.3], "900 K": [0.0015, 0.015, 0.15, 1.4]}, "b": {"300 K": [0.006, 0.06, 0.58, 4.9], "600 K": [null, null, null, null], "900 K": [null, null, null, null]}, "c": {"300 K": [0.0013, 0.013, 0.12, 0.72], "600 K": [0.00041, 0.0041, 0.04, 0.33], "900 K": [0.00024, 0.0024, 0.024, 0.21]}}, "fermi_level_below_the_valence_band_top_eV": {"300 K": [-0.15, -0.09, -0.03, 0.04], "600 K": [-0.39, -0.27, -0.15, -0.02], "900 K": [-0.64, -0.46, -0.28, -0.1]}, "conductivity_mass_in_electron_masses": {"300 K": [6.3, 6.3, 6.5, 8.3], "600 K": [14, 14, 15, 16], "900 K": [24, 24, 24, 26]}, "seebeck_mass_in_electron_masses": {"300 K": [5.5, 5.5, 5.6, 6.0], "600 K": [5.4, 5.4, 5.4, 5.1], "900 K": [4.5, 4.5, 4.5, 4.3]}, "highest_power_factor_over_relaxation_time_1e10_W_per_m_K2_s": {"300 K": 7.5, "600 K": 7.4, "900 K": 5.9}, "doping_at_that_power_factor_per_cm3": {"300 K": 7e+20, "600 K": 1e+21, "900 K": 1e+21}, "seebeck_coefficient_at_that_power_factor_microvolt_per_K": {"300 K": 168, "600 K": 208, "900 K": 234}, "gap_of_these_bands_eV": 2.79}, "ground_state": {"method": "r²SCAN", "program": "dft", "energy_above_hull_meV_per_atom": 0, "magnetic_order": "none"}, "notes_on_the_results": {"notes": ["The holes are so heavy that they may hop rather than move in bands, which the calculation assumes.", "The bands have a gap of 2.79 eV, against a gap of 2.78 eV without spin–orbit coupling.", "The sums count the calculated bands' states within 1.2 eV of the band edges, with BoltzTraP2's limit on the Fermi function's argument (fd._FD_XMAX) set to 60. For the second set, our script finds the mean squared velocity at each energy in bins of 0.005 meV, on up to eight randomly shifted k-meshes.", "BoltzTraP2 interpolated the bands from 217 k-points that symmetry leaves distinct, and misses further points near the edges by about 1 meV. The crystal's lattice planes lie up to 12.2 Å apart, so each k-point near a band edge was put on a line of 12 across the zone, at right angles to those planes. As a check, the sums were repeated with lines of half as many, and with a Fourier series that is smoother from one line to the next, each time with other random shifts. That changes the given tables of Seebeck coefficients and conductivities by 5% or less, with a coefficient's size taken as at least 86 μV/K and at most 500. Any that it changes by over 5%, or doesn't give, is null, as is an axis's coefficient wherever its conductivity is. So is any mass or power factor that rests on one, or itself changes by over 10%, or whose best doping isn't settled.", "The highest power factor is sought among the dopings of 10¹⁷ to 10²¹ per cm³ that give the coefficient the carriers' own sign, and leave the Fermi level within 0.5 eV of the gap. At 600 and 900 K it is still rising at one of those limits."]}, "run_times": {"this_property": ["r²SCAN+SOC single point with band energies, 3 runs (28 atoms, 24 k-points): from 17 s (bands at 32 k-points) to 26 s (bands at 14 k-points) on 16 vCPUs, summing to 67 s.", "r²SCAN+SOC single point with band energies (28 atoms, 24 k-points, bands at 149 k-points): 4.5 min on 16 vCPUs (Intel Xeon).", "BoltzTraP2, band interpolation and Boltzmann transport, 3 runs (28 atoms, 18 bands): from 21 s to 26 s (both of those: 217 irreducible k-points) on 4 vCPUs (AMD EPYC), summing to 69 s.", "Together these used 94 vCPU-minutes."]}}